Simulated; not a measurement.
{"material": "amorphous Sn₀.₆Ta₀.₄O₂.₂ on 4H-SiC", "family": "amorphous insulators on GaN and silicon carbide", "design": {"channel": "4H-SiC", "host": "Sn", "guest": "Ta", "share": 0.4, "nitrogen": 0}, "what": "one periodic stack of amorphous Sn₀.₆Ta₀.₄O₂.₂ and 4H-SiC(0001), with two interfaces", "formula": "Sn18Ta12C120H24O78Si120", "method": "Quenched from the melt with the learned potential PET-MAD, and partly relaxed in r²SCAN with the channel's inner planes held. The barriers use this stack's line-up, HSE06 edges for the channel, and dielectric-dependent PBE0 edges for the vibrating glass. The channel is two mirrored halves, whose backs are capped with hydrogen and face each other across a gap.", "check_against_measurements": {"summary": "Barriers for holes were compared with 18 photoemission values from three groups, mostly of simple oxides on GaN. A change of insulator within one group's values was 0.63 eV off, against 1.03 eV for predicting no change, but among the metal oxides alone it was hardly better than predicting no change. Barriers for electrons failed the same check (1.6 eV off, no better than no change), and oxynitrides, the interface's own dipole and the other properties are unchecked.", "properties": {"barrier for holes": {"bar": "missed, with an error in a change of 0.63 eV, where 0.5 was allowed and predicting no change gives 1.03", "least_change_taken_as_resolved": "0.65 eV"}}, "failed": {"barrier for electrons": "an error in a change of 1.63 eV, against a bar of 0.50 and 1.60 for predicting no change"}}, "known_limit": "Against 12 measured cases on GaN and SiC, ten of this method's conduction edges were within about 0.8 eV, as often high as low. MgO's was about 3 eV too low, and that of an oxide of Al and Ti 1.5 eV too high. So a change in the barrier for electrons between insulators was no better than predicting none.", "caveats": ["By our own rule, a cell is partly crystallised if its cations' strongest Bragg peak is over half a perfect crystal's. Glassy ones have 0.15 to 0.4 of it, and some lie between.", "The hybrid's gaps of these glasses can miss those of real films by about 2 eV either way. Silica's is 9.9 eV against a measured 8.9 (Afanas'ev and Stesmans, 2000), and MgO's barriers on GaN are 2.3 eV for holes and 0.1 for electrons, against a measured 1.2 and 2.8 (Supardan and colleagues, 2019)."], "quench_ps": 13.8, "partly_crystallised": false, "strongest_bragg_peak_of_the_cations": 0.3, "barriers_ev": {"electrons": -1.203, "holes": 2.499}, "r2scan_gap_at_one_k_point_ev": 1.431, "largest_force_left_ev_angstrom": 0.042, "structure_from_learned_potential": {"lattice_angstrom": [[9.228, 5.328, 0.0], [-9.228, 5.328, 0.0], [0.0, 0.0, 46.504]], "sites_fractional": [["Si", 0.0023, 0.5029, 0.5906], ["Si", 0.1663, 0.8349, 0.5895], ["Si", 0.0023, 0.0029, 0.5894], ["Si", 0.168, 0.3327, 0.591], ["Si", 0.3298, 0.6663, 0.5906], ["Si", 0.3359, 0.1711, 0.5905], ["Si", 0.5025, 0.5012, 0.5887], ["Si", 0.6658, 0.834, 0.5892], ["Si", 0.498, 0.9995, 0.589], ["Si", 0.666, 0.3338, 0.588], ["Si", 0.8349, 0.6681, 0.5884], ["Si", 0.8323, 0.1691, 0.5901], ["C", 0.1661, 0.6683, 0.5755], ["C", 0.3328, 0.0028, 0.5762], ["C", 0.1681, 0.1672, 0.5762], ["C", 0.3339, 0.5007, 0.5767], ["C", 0.4989, 0.8324, 0.5762], ["C", 0.5001, 0.334, 0.5751], ["C", 0.668, 0.6686, 0.5754], ["C", 0.8344, 0.0021, 0.5764], ["C", 0.6662, 0.1671, 0.5753], ["C", 0.8342, 0.5007, 0.5761], ["C", 0.0002, 0.836, 0.5756], ["C", 0.0014, 0.3348, 0.5769], ["Si", 0.1665, 0.6668, 0.5355], ["Si", 0.3331, 0.0007, 0.5356], ["Si", 0.1669, 0.1666, 0.5356], ["Si", 0.333, 0.5001, 0.5359], ["Si", 0.4994, 0.8328, 0.5356], ["Si", 0.4995, 0.3329, 0.535], ["Si", 0.6667, 0.667, 0.5351], ["Si", 0.8337, 0.0005, 0.5356], ["Si", 0.6666, 0.1666, 0.5351], ["Si", 0.8338, 0.5001, 0.5353], ["Si", 0.0002, 0.834, 0.5352], ["Si", 0.0005, 0.3338, 0.536], ["C", 0.1667, 0.5, 0.5217], ["C", 0.3333, 0.8333, 0.5217], ["C", 0.1667, 1.0, 0.5217], ["C", 0.3333, 0.3333, 0.5217], ["C", 0.5, 0.6667, 0.5217], ["C", 0.5, 0.1667, 0.5217], ["C", 0.6667, 0.5, 0.5217], ["C", 0.8333, 0.8333, 0.5217], ["C", 0.6667, 1.0, 0.5217], ["C", 0.8333, 0.3333, 0.5217], ["C", 0.0, 0.6667, 0.5217], ["C", 0.0, 0.1667, 0.5217], ["Si", 0.1667, 0.5, 0.481], ["Si", 0.3333, 0.8333, 0.481], ["Si", 0.1667, 1.0, 0.481], ["Si", 0.3333, 0.3333, 0.481], ["Si", 0.5, 0.6667, 0.481], ["Si", 0.5, 0.1667, 0.481], ["Si", 0.6667, 0.5, 0.481], ["Si", 0.8333, 0.8333, 0.481], ["Si", 0.6667, 1.0, 0.481], ["Si", 0.8333, 0.3333, 0.481], ["Si", 0.0, 0.6667, 0.481], ["Si", 0.0, 0.1667, 0.481], ["C", 0.1667, 0.6667, 0.4674], ["C", 0.3333, 0.0, 0.4674], ["C", 0.1667, 0.1667, 0.4674], ["C", 0.3333, 0.5, 0.4674], ["C", 0.5, 0.8333, 0.4674], ["C", 0.5, 0.3333, 0.4674], ["C", 0.6667, 0.6667, 0.4674], ["C", 0.8333, 0.0, 0.4674], ["C", 0.6667, 0.1667, 0.4674], ["C", 0.8333, 0.5, 0.4674], ["C", 0.0, 0.8333, 0.4674], ["C", 0.0, 0.3333, 0.4674], ["Si", 0.1667, 0.6667, 0.4268], ["Si", 0.3333, 0.0, 0.4268], ["Si", 0.1667, 0.1667, 0.4268], ["Si", 0.3333, 0.5, 0.4268], ["Si", 0.5, 0.8333, 0.4268], ["Si", 0.5, 0.3333, 0.4268], ["Si", 0.6667, 0.6667, 0.4268], ["Si", 0.8333, 0.0, 0.4268], ["Si", 0.6667, 0.1667, 0.4268], ["Si", 0.8333, 0.5, 0.4268], ["Si", 0.0, 0.8333, 0.4268], ["Si", 0.0, 0.3333, 0.4268], ["C", 1.0, 0.5, 0.4134], ["C", 0.1667, 0.8333, 0.4134], ["C", 0.0, 0.0, 0.4134], ["C", 0.1667, 0.3333, 0.4134], ["C", 0.3333, 0.6667, 0.4134], ["C", 0.3333, 0.1667, 0.4134], ["C", 0.5, 0.5, 0.4134], ["C", 0.6667, 0.8333, 0.4134], ["C", 0.5, 1.0, 0.4134], ["C", 0.6667, 0.3333, 0.4134], ["C", 0.8333, 0.6667, 0.4134], ["C", 0.8333, 0.1667, 0.4134], ["Si", 1.0, 0.5, 0.3727], ["Si", 0.1667, 0.8333, 0.3727], ["Si", 0.0, 0.0, 0.3727], ["Si", 0.1667, 0.3333, 0.3727], ["Si", 0.3333, 0.6667, 0.3727], ["Si", 0.3333, 0.1667, 0.3727], ["Si", 0.5, 0.5, 0.3727], ["Si", 0.6667, 0.8333, 0.3727], ["Si", 0.5, 1.0, 0.3727], ["Si", 0.6667, 0.3333, 0.3727], ["Si", 0.8333, 0.6667, 0.3727], ["Si", 0.8333, 0.1667, 0.3727], ["C", 0.1667, 0.6667, 0.3592], ["C", 0.3333, 0.0, 0.3592], ["C", 0.1667, 0.1667, 0.3592], ["C", 0.3333, 0.5, 0.3592], ["C", 0.5, 0.8333, 0.3592], ["C", 0.5, 0.3333, 0.3592], ["C", 0.6667, 0.6667, 0.3592], ["C", 0.8333, 0.0, 0.3592], ["C", 0.6667, 0.1667, 0.3592], ["C", 0.8333, 0.5, 0.3592], ["C", 0.0, 0.8333, 0.3592], ["C", 0.0, 0.3333, 0.3592], ["H", 0.1667, 0.6667, 0.3361], ["H", 0.3333, 0.0, 0.3361], ["H", 0.1667, 0.1667, 0.3361], ["H", 0.3333, 0.5, 0.3361], ["H", 0.5, 0.8333, 0.3361], ["H", 0.5, 0.3333, 0.3361], ["H", 0.6667, 0.6667, 0.3361], ["H", 0.8333, 0.0, 0.3361], ["H", 0.6667, 0.1667, 0.3361], ["H", 0.8333, 0.5, 0.3361], ["H", 0.0, 0.8333, 0.3361], ["H", 0.0, 0.3333, 0.3361], ["Si", 0.0002, 0.5011, 0.9996], ["Si", 0.1623, 0.8281, 0.9986], ["Si", 0.9987, 0.0028, 0.0005], ["Si", 0.1718, 0.3346, 0.9978], ["Si", 0.336, 0.6669, 0.9982], ["Si", 0.3322, 0.1654, 0.0009], ["Si", 0.5012, 0.5041, 0.0007], ["Si", 0.6679, 0.8372, 0.9986], ["Si", 0.4972, 0.0035, 1.0], ["Si", 0.6683, 0.3396, 0.0025], ["Si", 0.8364, 0.6723, 0.9994], ["Si", 0.8249, 0.1707, 0.9968], ["C", 0.1687, 0.6656, 0.0129], ["C", 0.3293, 0.9965, 0.0132], ["C", 0.1658, 0.1676, 0.0136], ["C", 0.3338, 0.5019, 0.0136], ["C", 0.5009, 0.8364, 0.0121], ["C", 0.4991, 0.3361, 0.0143], ["C", 0.6689, 0.6714, 0.013], ["C", 0.8306, 0.0051, 0.0121], ["C", 0.6638, 0.1686, 0.0141], ["C", 0.8365, 0.5061, 0.014], ["C", 0.0007, 0.8363, 0.0137], ["C", 0.999, 0.3319, 0.0109], ["Si", 0.1673, 0.6663, 0.0535], ["Si", 0.3322, 0.9988, 0.0539], ["Si", 0.1664, 0.167, 0.0539], ["Si", 0.3328, 0.5002, 0.0538], ["Si", 0.5002, 0.8337, 0.0534], ["Si", 0.4995, 0.3339, 0.0544], ["Si", 0.6673, 0.6678, 0.0538], ["Si", 0.8324, 0.0013, 0.0534], ["Si", 0.6665, 0.1665, 0.0542], ["Si", 0.8344, 0.5017, 0.0543], ["Si", 0.0004, 0.8338, 0.0539], ["Si", 0.9998, 0.3325, 0.0528], ["C", 0.1667, 0.5, 0.0676], ["C", 0.3333, 0.8333, 0.0676], ["C", 0.1667, 1.0, 0.0676], ["C", 0.3333, 0.3333, 0.0676], ["C", 0.5, 0.6667, 0.0676], ["C", 0.5, 0.1667, 0.0676], ["C", 0.6667, 0.5, 0.0676], ["C", 0.8333, 0.8333, 0.0676], ["C", 0.6667, 1.0, 0.0676], ["C", 0.8333, 0.3333, 0.0676], ["C", 0.0, 0.6667, 0.0676], ["C", 0.0, 0.1667, 0.0676], ["Si", 0.1667, 0.5, 0.1083], ["Si", 0.3333, 0.8333, 0.1083], ["Si", 0.1667, 1.0, 0.1083], ["Si", 0.3333, 0.3333, 0.1083], ["Si", 0.5, 0.6667, 0.1083], ["Si", 0.5, 0.1667, 0.1083], ["Si", 0.6667, 0.5, 0.1083], ["Si", 0.8333, 0.8333, 0.1083], ["Si", 0.6667, 1.0, 0.1083], ["Si", 0.8333, 0.3333, 0.1083], ["Si", 0.0, 0.6667, 0.1083], ["Si", 0.0, 0.1667, 0.1083], ["C", 0.1667, 0.6667, 0.1218], ["C", 0.3333, 0.0, 0.1218], ["C", 0.1667, 0.1667, 0.1218], ["C", 0.3333, 0.5, 0.1218], ["C", 0.5, 0.8333, 0.1218], ["C", 0.5, 0.3333, 0.1218], ["C", 0.6667, 0.6667, 0.1218], ["C", 0.8333, 0.0, 0.1218], ["C", 0.6667, 0.1667, 0.1218], ["C", 0.8333, 0.5, 0.1218], ["C", 0.0, 0.8333, 0.1218], ["C", 0.0, 0.3333, 0.1218], ["Si", 0.1667, 0.6667, 0.1624], ["Si", 0.3333, 0.0, 0.1624], ["Si", 0.1667, 0.1667, 0.1624], ["Si", 0.3333, 0.5, 0.1624], ["Si", 0.5, 0.8333, 0.1624], ["Si", 0.5, 0.3333, 0.1624], ["Si", 0.6667, 0.6667, 0.1624], ["Si", 0.8333, 0.0, 0.1624], ["Si", 0.6667, 0.1667, 0.1624], ["Si", 0.8333, 0.5, 0.1624], ["Si", 0.0, 0.8333, 0.1624], ["Si", 0.0, 0.3333, 0.1624], ["C", 1.0, 0.5, 0.1759], ["C", 0.1667, 0.8333, 0.1759], ["C", 0.0, 0.0, 0.1759], ["C", 0.1667, 0.3333, 0.1759], ["C", 0.3333, 0.6667, 0.1759], ["C", 0.3333, 0.1667, 0.1759], ["C", 0.5, 0.5, 0.1759], ["C", 0.6667, 0.8333, 0.1759], ["C", 0.5, 1.0, 0.1759], ["C", 0.6667, 0.3333, 0.1759], ["C", 0.8333, 0.6667, 0.1759], ["C", 0.8333, 0.1667, 0.1759], ["Si", 1.0, 0.5, 0.2166], ["Si", 0.1667, 0.8333, 0.2166], ["Si", 0.0, 0.0, 0.2166], ["Si", 0.1667, 0.3333, 0.2166], ["Si", 0.3333, 0.6667, 0.2166], ["Si", 0.3333, 0.1667, 0.2166], ["Si", 0.5, 0.5, 0.2166], ["Si", 0.6667, 0.8333, 0.2166], ["Si", 0.5, 1.0, 0.2166], ["Si", 0.6667, 0.3333, 0.2166], ["Si", 0.8333, 0.6667, 0.2166], ["Si", 0.8333, 0.1667, 0.2166], ["C", 0.1667, 0.6667, 0.2301], ["C", 0.3333, 0.0, 0.2301], ["C", 0.1667, 0.1667, 0.2301], ["C", 0.3333, 0.5, 0.2301], ["C", 0.5, 0.8333, 0.2301], ["C", 0.5, 0.3333, 0.2301], ["C", 0.6667, 0.6667, 0.2301], ["C", 0.8333, 0.0, 0.2301], ["C", 0.6667, 0.1667, 0.2301], ["C", 0.8333, 0.5, 0.2301], ["C", 0.0, 0.8333, 0.2301], ["C", 0.0, 0.3333, 0.2301], ["H", 0.1667, 0.6667, 0.2531], ["H", 0.3333, 0.0, 0.2531], ["H", 0.1667, 0.1667, 0.2531], ["H", 0.3333, 0.5, 0.2531], ["H", 0.5, 0.8333, 0.2531], ["H", 0.5, 0.3333, 0.2531], ["H", 0.6667, 0.6667, 0.2531], ["H", 0.8333, 0.0, 0.2531], ["H", 0.6667, 0.1667, 0.2531], ["H", 0.8333, 0.5, 0.2531], ["H", 0.0, 0.8333, 0.2531], ["H", 0.0, 0.3333, 0.2531], ["O", 0.2097, 0.0756, 0.6867], ["O", 0.35, 0.6712, 0.9632], ["O", 0.0462, 0.6487, 0.6845], ["Ta", 0.541, 0.3819, 0.6535], ["O", 0.2483, 0.4115, 0.7866], ["O", 0.8408, 0.6724, 0.6238], ["O", 0.9423, 0.8342, 0.7751], ["O", 0.3388, 0.1638, 0.9665], ["O", 0.5534, 0.2269, 0.6727], ["O", 0.9963, 0.4713, 0.8089], ["O", 0.4288, 0.29, 0.8132], ["Sn", 0.7365, 0.9046, 0.8182], ["O", 0.3167, 0.806, 0.6767], ["O", 0.3029, 0.6531, 0.7311], ["Ta", 0.2887, 0.8067, 0.8874], ["O", 0.3163, 0.6637, 0.6252], ["Sn", 0.8278, 0.823, 0.6448], ["Sn", 0.371, 0.8688, 0.8161], ["O", 0.3448, 0.1929, 0.626], ["O", 0.4766, 0.9787, 0.7239], ["O", 0.7964, 0.0949, 0.7317], ["O", 0.7954, 0.3434, 0.7065], ["Sn", 0.2316, 0.2641, 0.8226], ["O", 0.133, 0.6609, 0.9086], ["Ta", 0.3033, 0.8152, 0.7159], ["Ta", 0.6653, 0.1679, 0.7249], ["O", 0.3091, 0.3913, 0.7303], ["O", 0.6718, 0.6002, 0.8628], ["O", 0.3771, 0.0184, 0.7852], ["Ta", 0.6253, 0.1865, 0.9426], ["O", 0.9892, 0.5052, 0.9645], ["O", 0.7959, 0.1974, 0.859], ["Sn", 0.8731, 0.2651, 0.8195], ["O", 0.0047, 0.8221, 0.9212], ["O", 0.407, 0.9884, 0.8551], ["Ta", 0.3533, 0.5386, 0.7556], ["O", 0.084, 0.3138, 0.8355], ["O", 0.6901, 0.0719, 0.6823], ["Ta", 0.6036, 0.16, 0.8627], ["O", 0.3796, 0.3494, 0.6757], ["Sn", 0.6323, 0.4901, 0.8995], ["O", 0.6235, 0.1304, 0.9038], ["Ta", 0.9955, 0.642, 0.9374], ["O", 0.8262, 0.5279, 0.9153], ["O", 0.4301, 0.7816, 0.9052], ["O", 0.5314, 0.3042, 0.9241], ["Sn", 0.7449, 0.6537, 0.7685], ["O", 0.6988, 0.2203, 0.7632], ["O", 0.6983, 0.5379, 0.6725], ["O", 0.5199, 0.4943, 0.6235], ["O", 0.6851, 0.7079, 0.9173], ["O", 0.8194, 0.1682, 0.625], ["Sn", 0.2017, 0.5288, 0.8213], ["O", 0.5032, 0.5103, 0.9654], ["O", 0.1004, 0.8326, 0.868], ["Ta", 0.1306, 0.007, 0.8979], ["O", 0.6591, 0.7018, 0.8042], ["O", 0.6505, 0.2158, 0.8191], ["O", 0.8808, 0.8743, 0.839], ["O", 0.0036, 0.002, 0.6261], ["Sn", 0.3572, 0.3239, 0.9417], ["Sn", 0.3289, 0.2232, 0.7161], ["Sn", 0.5434, 0.2369, 0.7844], ["O", 0.1955, 0.3361, 0.9634], ["O", 0.0049, 0.5133, 0.6255], ["O", 0.8572, 0.0915, 0.8001], ["O", 0.1686, 0.8342, 0.7396], ["O", 0.5693, 0.9142, 0.83], ["O", 0.4309, 0.4867, 0.9116], ["O", 0.6676, 0.469, 0.7915], ["Sn", 0.4912, 0.6733, 0.9347], ["O", 0.8489, 0.687, 0.9639], ["Sn", 0.568, 0.5031, 0.8282], ["O", 0.8365, 0.8718, 0.6848], ["Sn", 0.8668, 0.0666, 0.6948], ["O", 0.1648, 0.0926, 0.8579], ["O", 0.6738, 0.8332, 0.9623], ["Sn", 0.6494, 0.1478, 0.647], ["O", 0.499, 0.0228, 0.964], ["O", 0.5517, 0.6239, 0.7533], ["O", 0.1406, 0.7972, 0.9644], ["O", 0.6717, 0.8328, 0.6245], ["Sn", 0.8486, 0.5442, 0.6992], ["Sn", 0.1638, 0.6806, 0.6476], ["O", 0.1999, 0.1015, 0.7489], ["O", 0.9785, 0.993, 0.9656], ["Ta", 0.8567, 0.8599, 0.9365], ["O", 0.6559, 0.3257, 0.6236], ["O", 0.9351, 0.9912, 0.9061], ["O", 0.1496, 0.8294, 0.809], ["O", 0.2861, 0.9654, 0.9065], ["O", 0.3286, 0.6876, 0.7921], ["O", 0.6763, 0.3463, 0.9678], ["O", 0.1412, 0.0661, 0.8047], ["O", 0.787, 0.1742, 0.9617], ["O", 0.1702, 0.3206, 0.6255], ["O", 0.2649, 0.7058, 0.8488], ["Ta", 0.1489, 0.9409, 0.7711], ["Ta", 0.0674, 0.9118, 0.8354], ["O", 0.5896, 0.3235, 0.8675], ["O", 0.3671, 0.4762, 0.8368], ["O", 0.8255, 0.6253, 0.7337], ["O", 0.1604, 0.8347, 0.6243], ["O", 0.495, 0.9992, 0.6237], ["Sn", 0.1817, 0.1851, 0.6538], ["O", 0.2206, 0.1843, 0.9132], ["O", 0.5064, 0.2479, 0.7371], ["O", 0.0439, 0.2143, 0.6787]]}, "structure_after_r2scan": {"lattice_angstrom": [[9.228, 5.328, 0.0], [-9.228, 5.328, 0.0], [0.0, 0.0, 46.504]], "sites_fractional": [["Si", 0.0017, 0.4999, 0.5906], ["Si", 0.1663, 0.8322, 0.5898], ["Si", 0.0029, 0.0012, 0.5888], ["Si", 0.1685, 0.3309, 0.5911], ["Si", 0.3308, 0.6632, 0.5899], ["Si", 0.3361, 0.1683, 0.5903], ["Si", 0.503, 0.4986, 0.5893], ["Si", 0.6656, 0.8324, 0.589], ["Si", 0.4969, 0.9958, 0.5888], ["Si", 0.6657, 0.3312, 0.588], ["Si", 0.8347, 0.6653, 0.5885], ["Si", 0.8332, 0.1669, 0.5898], ["C", 0.166, 0.6659, 0.5757], ["C", 0.3323, 0.0, 0.5764], ["C", 0.1687, 0.1659, 0.5763], ["C", 0.3348, 0.498, 0.5769], ["C", 0.4988, 0.8304, 0.576], ["C", 0.5005, 0.3322, 0.5754], ["C", 0.6677, 0.6663, 0.5758], ["C", 0.8347, 0.0003, 0.5764], ["C", 0.6659, 0.1646, 0.5756], ["C", 0.8339, 0.4982, 0.5763], ["C", 0.0005, 0.8336, 0.5759], ["C", 0.0018, 0.333, 0.5771], ["Si", 0.1664, 0.6664, 0.5354], ["Si", 0.3328, 0.0001, 0.5355], ["Si", 0.167, 0.1664, 0.5355], ["Si", 0.3334, 0.4995, 0.5358], ["Si", 0.4996, 0.8324, 0.5353], ["Si", 0.4996, 0.3327, 0.535], ["Si", 0.6665, 0.6665, 0.5352], ["Si", 0.8337, 0.0002, 0.5354], ["Si", 0.6665, 0.1662, 0.5351], ["Si", 0.8337, 0.4997, 0.5353], ["Si", 0.0002, 0.8335, 0.5352], ["Si", 0.0007, 0.3335, 0.5359], ["C", 0.1667, 0.5, 0.5217], ["C", 0.3333, 0.8333, 0.5217], ["C", 0.1667, 1.0, 0.5217], ["C", 0.3333, 0.3333, 0.5217], ["C", 0.5, 0.6667, 0.5217], ["C", 0.5, 0.1667, 0.5217], ["C", 0.6667, 0.5, 0.5217], ["C", 0.8333, 0.8333, 0.5217], ["C", 0.6667, 1.0, 0.5217], ["C", 0.8333, 0.3333, 0.5217], ["C", 0.0, 0.6667, 0.5217], ["C", 0.0, 0.1667, 0.5217], ["Si", 0.1667, 0.5, 0.481], ["Si", 0.3333, 0.8333, 0.481], ["Si", 0.1667, 1.0, 0.481], ["Si", 0.3333, 0.3333, 0.481], ["Si", 0.5, 0.6667, 0.481], ["Si", 0.5, 0.1667, 0.481], ["Si", 0.6667, 0.5, 0.481], ["Si", 0.8333, 0.8333, 0.481], ["Si", 0.6667, 1.0, 0.481], ["Si", 0.8333, 0.3333, 0.481], ["Si", 0.0, 0.6667, 0.481], ["Si", 0.0, 0.1667, 0.481], ["C", 0.1667, 0.6667, 0.4674], ["C", 0.3333, 0.0, 0.4674], ["C", 0.1667, 0.1667, 0.4674], ["C", 0.3333, 0.5, 0.4674], ["C", 0.5, 0.8333, 0.4674], ["C", 0.5, 0.3333, 0.4674], ["C", 0.6667, 0.6667, 0.4674], ["C", 0.8333, 0.0, 0.4674], ["C", 0.6667, 0.1667, 0.4674], ["C", 0.8333, 0.5, 0.4674], ["C", 0.0, 0.8333, 0.4674], ["C", 0.0, 0.3333, 0.4674], ["Si", 0.1667, 0.6667, 0.4268], ["Si", 0.3333, 0.0, 0.4268], ["Si", 0.1667, 0.1667, 0.4268], ["Si", 0.3333, 0.5, 0.4268], ["Si", 0.5, 0.8333, 0.4268], ["Si", 0.5, 0.3333, 0.4268], ["Si", 0.6667, 0.6667, 0.4268], ["Si", 0.8333, 0.0, 0.4268], ["Si", 0.6667, 0.1667, 0.4268], ["Si", 0.8333, 0.5, 0.4268], ["Si", 0.0, 0.8333, 0.4268], ["Si", 0.0, 0.3333, 0.4268], ["C", 1.0, 0.5, 0.4134], ["C", 0.1667, 0.8333, 0.4134], ["C", 0.0, 0.0, 0.4134], ["C", 0.1667, 0.3333, 0.4134], ["C", 0.3333, 0.6667, 0.4134], ["C", 0.3333, 0.1667, 0.4134], ["C", 0.5, 0.5, 0.4134], ["C", 0.6667, 0.8333, 0.4134], ["C", 0.5, 1.0, 0.4134], ["C", 0.6667, 0.3333, 0.4134], ["C", 0.8333, 0.6667, 0.4134], ["C", 0.8333, 0.1667, 0.4134], ["Si", 1.0, 0.5, 0.3727], ["Si", 0.1667, 0.8333, 0.3727], ["Si", 0.0, 0.0, 0.3727], ["Si", 0.1667, 0.3333, 0.3727], ["Si", 0.3333, 0.6667, 0.3727], ["Si", 0.3333, 0.1667, 0.3727], ["Si", 0.5, 0.5, 0.3727], ["Si", 0.6667, 0.8333, 0.3727], ["Si", 0.5, 1.0, 0.3727], ["Si", 0.6667, 0.3333, 0.3727], ["Si", 0.8333, 0.6667, 0.3727], ["Si", 0.8333, 0.1667, 0.3727], ["C", 0.1667, 0.6667, 0.3592], ["C", 0.3333, 0.0, 0.3592], ["C", 0.1667, 0.1667, 0.3592], ["C", 0.3333, 0.5, 0.3592], ["C", 0.5, 0.8333, 0.3592], ["C", 0.5, 0.3333, 0.3592], ["C", 0.6667, 0.6667, 0.3592], ["C", 0.8333, 0.0, 0.3592], ["C", 0.6667, 0.1667, 0.3592], ["C", 0.8333, 0.5, 0.3592], ["C", 0.0, 0.8333, 0.3592], ["C", 0.0, 0.3333, 0.3592], ["H", 0.1667, 0.6667, 0.3361], ["H", 0.3333, 0.0, 0.3361], ["H", 0.1667, 0.1667, 0.3361], ["H", 0.3333, 0.5, 0.3361], ["H", 0.5, 0.8333, 0.3361], ["H", 0.5, 0.3333, 0.3361], ["H", 0.6667, 0.6667, 0.3361], ["H", 0.8333, 0.0, 0.3361], ["H", 0.6667, 0.1667, 0.3361], ["H", 0.8333, 0.5, 0.3361], ["H", 0.0, 0.8333, 0.3361], ["H", 0.0, 0.3333, 0.3361], ["Si", 0.9996, 0.4992, 0.0004], ["Si", 0.1618, 0.8269, 0.999], ["Si", 0.9985, 0.0014, 0.0008], ["Si", 0.1712, 0.3329, 0.9978], ["Si", 0.3346, 0.6655, 0.9989], ["Si", 0.3317, 0.1642, 0.0008], ["Si", 0.4998, 0.5016, 0.0007], ["Si", 0.6674, 0.8355, 0.9989], ["Si", 0.4969, 0.002, 0.0003], ["Si", 0.6665, 0.3374, 0.0025], ["Si", 0.8355, 0.6707, 0.9997], ["Si", 0.8255, 0.1695, 0.9974], ["C", 0.1677, 0.6645, 0.0132], ["C", 0.3291, 0.9956, 0.013], ["C", 0.1656, 0.1662, 0.0135], ["C", 0.3329, 0.5003, 0.0135], ["C", 0.5007, 0.8354, 0.0121], ["C", 0.4982, 0.3344, 0.0142], ["C", 0.6678, 0.6693, 0.0129], ["C", 0.8307, 0.0039, 0.0121], ["C", 0.6638, 0.1676, 0.0141], ["C", 0.835, 0.504, 0.0138], ["C", 0.0002, 0.8351, 0.0137], ["C", 0.9992, 0.3308, 0.011], ["Si", 0.1671, 0.6661, 0.0538], ["Si", 0.3321, 0.9986, 0.0539], ["Si", 0.1664, 0.1667, 0.054], ["Si", 0.3326, 0.4997, 0.0539], ["Si", 0.5002, 0.8337, 0.0536], ["Si", 0.4993, 0.3336, 0.0545], ["Si", 0.6671, 0.6673, 0.0539], ["Si", 0.8324, 0.0011, 0.0535], ["Si", 0.6663, 0.1663, 0.0544], ["Si", 0.8339, 0.5014, 0.0543], ["Si", 0.0003, 0.8336, 0.0541], ["Si", 0.9999, 0.3322, 0.0531], ["C", 0.1667, 0.5, 0.0676], ["C", 0.3333, 0.8333, 0.0676], ["C", 0.1667, 1.0, 0.0676], ["C", 0.3333, 0.3333, 0.0676], ["C", 0.5, 0.6667, 0.0676], ["C", 0.5, 0.1667, 0.0676], ["C", 0.6667, 0.5, 0.0676], ["C", 0.8333, 0.8333, 0.0676], ["C", 0.6667, 1.0, 0.0676], ["C", 0.8333, 0.3333, 0.0676], ["C", 0.0, 0.6667, 0.0676], ["C", 0.0, 0.1667, 0.0676], ["Si", 0.1667, 0.5, 0.1083], ["Si", 0.3333, 0.8333, 0.1083], ["Si", 0.1667, 1.0, 0.1083], ["Si", 0.3333, 0.3333, 0.1083], ["Si", 0.5, 0.6667, 0.1083], ["Si", 0.5, 0.1667, 0.1083], ["Si", 0.6667, 0.5, 0.1083], ["Si", 0.8333, 0.8333, 0.1083], ["Si", 0.6667, 1.0, 0.1083], ["Si", 0.8333, 0.3333, 0.1083], ["Si", 0.0, 0.6667, 0.1083], ["Si", 0.0, 0.1667, 0.1083], ["C", 0.1667, 0.6667, 0.1218], ["C", 0.3333, 0.0, 0.1218], ["C", 0.1667, 0.1667, 0.1218], ["C", 0.3333, 0.5, 0.1218], ["C", 0.5, 0.8333, 0.1218], ["C", 0.5, 0.3333, 0.1218], ["C", 0.6667, 0.6667, 0.1218], ["C", 0.8333, 0.0, 0.1218], ["C", 0.6667, 0.1667, 0.1218], ["C", 0.8333, 0.5, 0.1218], ["C", 0.0, 0.8333, 0.1218], ["C", 0.0, 0.3333, 0.1218], ["Si", 0.1667, 0.6667, 0.1624], ["Si", 0.3333, 0.0, 0.1624], ["Si", 0.1667, 0.1667, 0.1624], ["Si", 0.3333, 0.5, 0.1624], ["Si", 0.5, 0.8333, 0.1624], ["Si", 0.5, 0.3333, 0.1624], ["Si", 0.6667, 0.6667, 0.1624], ["Si", 0.8333, 0.0, 0.1624], ["Si", 0.6667, 0.1667, 0.1624], ["Si", 0.8333, 0.5, 0.1624], ["Si", 0.0, 0.8333, 0.1624], ["Si", 0.0, 0.3333, 0.1624], ["C", 1.0, 0.5, 0.1759], ["C", 0.1667, 0.8333, 0.1759], ["C", 0.0, 0.0, 0.1759], ["C", 0.1667, 0.3333, 0.1759], ["C", 0.3333, 0.6667, 0.1759], ["C", 0.3333, 0.1667, 0.1759], ["C", 0.5, 0.5, 0.1759], ["C", 0.6667, 0.8333, 0.1759], ["C", 0.5, 1.0, 0.1759], ["C", 0.6667, 0.3333, 0.1759], ["C", 0.8333, 0.6667, 0.1759], ["C", 0.8333, 0.1667, 0.1759], ["Si", 1.0, 0.5, 0.2166], ["Si", 0.1667, 0.8333, 0.2166], ["Si", 0.0, 0.0, 0.2166], ["Si", 0.1667, 0.3333, 0.2166], ["Si", 0.3333, 0.6667, 0.2166], ["Si", 0.3333, 0.1667, 0.2166], ["Si", 0.5, 0.5, 0.2166], ["Si", 0.6667, 0.8333, 0.2166], ["Si", 0.5, 1.0, 0.2166], ["Si", 0.6667, 0.3333, 0.2166], ["Si", 0.8333, 0.6667, 0.2166], ["Si", 0.8333, 0.1667, 0.2166], ["C", 0.1667, 0.6667, 0.2301], ["C", 0.3333, 0.0, 0.2301], ["C", 0.1667, 0.1667, 0.2301], ["C", 0.3333, 0.5, 0.2301], ["C", 0.5, 0.8333, 0.2301], ["C", 0.5, 0.3333, 0.2301], ["C", 0.6667, 0.6667, 0.2301], ["C", 0.8333, 0.0, 0.2301], ["C", 0.6667, 0.1667, 0.2301], ["C", 0.8333, 0.5, 0.2301], ["C", 0.0, 0.8333, 0.2301], ["C", 0.0, 0.3333, 0.2301], ["H", 0.1667, 0.6667, 0.2531], ["H", 0.3333, 0.0, 0.2531], ["H", 0.1667, 0.1667, 0.2531], ["H", 0.3333, 0.5, 0.2531], ["H", 0.5, 0.8333, 0.2531], ["H", 0.5, 0.3333, 0.2531], ["H", 0.6667, 0.6667, 0.2531], ["H", 0.8333, 0.0, 0.2531], ["H", 0.6667, 0.1667, 0.2531], ["H", 0.8333, 0.5, 0.2531], ["H", 0.0, 0.8333, 0.2531], ["H", 0.0, 0.3333, 0.2531], ["O", 0.2022, 0.0569, 0.6846], ["O", 0.3464, 0.6683, 0.9638], ["O", 0.057, 0.6402, 0.6865], ["Ta", 0.5436, 0.3753, 0.654], ["O", 0.2384, 0.3742, 0.7879], ["O", 0.839, 0.6672, 0.6242], ["O", 0.9521, 0.7849, 0.7856], ["O", 0.3381, 0.1617, 0.9662], ["O", 0.5574, 0.216, 0.6739], ["O", 0.9932, 0.4329, 0.8103], ["O", 0.423, 0.2572, 0.8079], ["Sn", 0.7318, 0.8609, 0.8197], ["O", 0.3211, 0.7712, 0.6762], ["O", 0.3277, 0.6354, 0.7321], ["Ta", 0.2834, 0.7843, 0.8872], ["O", 0.3172, 0.6552, 0.6245], ["Sn", 0.8287, 0.8224, 0.6434], ["Sn", 0.37, 0.8284, 0.817], ["O", 0.3457, 0.1878, 0.6262], ["O", 0.4619, 0.9547, 0.7215], ["O", 0.783, 0.0735, 0.7304], ["O", 0.798, 0.3377, 0.7083], ["Sn", 0.2279, 0.2254, 0.8215], ["O", 0.1314, 0.6448, 0.9098], ["Ta", 0.299, 0.7777, 0.7151], ["Ta", 0.6523, 0.1511, 0.7209], ["O", 0.2975, 0.3526, 0.7324], ["O", 0.6691, 0.5746, 0.8639], ["O", 0.376, 0.9797, 0.7844], ["Ta", 0.628, 0.1833, 0.9429], ["O", 0.9881, 0.5004, 0.9651], ["O", 0.7901, 0.1714, 0.8593], ["Sn", 0.87, 0.2252, 0.8197], ["O", 0.0046, 0.8154, 0.9208], ["O", 0.4098, 0.9566, 0.8547], ["Ta", 0.3539, 0.5046, 0.7574], ["O", 0.0794, 0.2726, 0.8362], ["O", 0.6934, 0.0685, 0.6812], ["Ta", 0.5979, 0.1348, 0.8621], ["O", 0.3801, 0.334, 0.6768], ["Sn", 0.6343, 0.4972, 0.9031], ["O", 0.621, 0.1273, 0.9035], ["Ta", 0.998, 0.6378, 0.9383], ["O", 0.8261, 0.5225, 0.9167], ["O", 0.4299, 0.7719, 0.9061], ["O", 0.5295, 0.3026, 0.9226], ["Sn", 0.7526, 0.6136, 0.7729], ["O", 0.6903, 0.1874, 0.7604], ["O", 0.7007, 0.5239, 0.6744], ["O", 0.5219, 0.4883, 0.6245], ["O", 0.6825, 0.7035, 0.9181], ["O", 0.8216, 0.1651, 0.625], ["Sn", 0.1981, 0.4886, 0.8228], ["O", 0.4997, 0.5051, 0.9652], ["O", 0.0958, 0.8043, 0.8664], ["Ta", 0.1289, 0.9921, 0.8957], ["O", 0.6624, 0.6588, 0.8071], ["O", 0.644, 0.1664, 0.8177], ["O", 0.8791, 0.8513, 0.8431], ["O", 0.0062, 0.0004, 0.626], ["Sn", 0.349, 0.3152, 0.9409], ["Sn", 0.3226, 0.1943, 0.7149], ["Sn", 0.5441, 0.2015, 0.7836], ["O", 0.1921, 0.3306, 0.9632], ["O", 0.0033, 0.5074, 0.6258], ["O", 0.8497, 0.0483, 0.8011], ["O", 0.1603, 0.7784, 0.7418], ["O", 0.5616, 0.8646, 0.8307], ["O", 0.4249, 0.4839, 0.9124], ["O", 0.6834, 0.4304, 0.7952], ["Sn", 0.4888, 0.6677, 0.9366], ["O", 0.8494, 0.6858, 0.9639], ["Sn", 0.5664, 0.4487, 0.8313], ["O", 0.835, 0.8627, 0.6838], ["Sn", 0.8667, 0.0565, 0.6947], ["O", 0.165, 0.0601, 0.8551], ["O", 0.6735, 0.8311, 0.9625], ["Sn", 0.6492, 0.1407, 0.6457], ["O", 0.5002, 0.0215, 0.9641], ["O", 0.5472, 0.5688, 0.758], ["O", 0.1394, 0.7945, 0.9646], ["O", 0.6712, 0.8328, 0.6246], ["Sn", 0.8563, 0.539, 0.7004], ["Sn", 0.1661, 0.6721, 0.6465], ["O", 0.2023, 0.0533, 0.7471], ["O", 0.9788, 0.9905, 0.9656], ["Ta", 0.8595, 0.8578, 0.937], ["O", 0.6543, 0.3195, 0.6241], ["O", 0.9374, 0.9836, 0.9057], ["O", 0.163, 0.795, 0.8101], ["O", 0.2819, 0.9467, 0.9045], ["O", 0.3269, 0.6457, 0.7935], ["O", 0.6698, 0.3407, 0.9675], ["O", 0.1397, 0.0296, 0.803], ["O", 0.7877, 0.1726, 0.9619], ["O", 0.1713, 0.3183, 0.6259], ["O", 0.2617, 0.6674, 0.85], ["Ta", 0.1632, 0.9024, 0.7714], ["Ta", 0.056, 0.8709, 0.8327], ["O", 0.5718, 0.2929, 0.8599], ["O", 0.3656, 0.4274, 0.8386], ["O", 0.8308, 0.6242, 0.7349], ["O", 0.1606, 0.829, 0.6249], ["O", 0.4919, 0.9918, 0.6238], ["Sn", 0.1814, 0.1773, 0.6526], ["O", 0.2237, 0.1696, 0.9112], ["O", 0.5023, 0.2225, 0.7357], ["O", 0.0473, 0.2037, 0.6796]]}, "definitions": "The barrier for holes is the channel's valence edge less the insulator's, and that for electrons is the insulator's conduction edge less the channel's. By our own rule, the glass's valence edge passes over one filled level for every 20 anions, which in oxides usually puts it 0.2 to 0.7 eV under the highest, and with nitrogen can put it further. Its conduction edge passes over up to as many empty levels that are spread over fewer than ten atoms.", "run_times": ["r²SCAN and HSE06 on the channel's crystal (8 atoms): 8 s on 16 vCPUs (Intel Xeon).", "melt, quench and vibrations of the glass with PET-MAD, 6 runs (112 atoms): 1,865 to 2,452 s each on 4 vCPUs (AMD EPYC).", "r²SCAN relaxation of the glass in the DFT code, 6 runs (112 atoms): 153 to 952 s each on 16 vCPUs (AMD EPYC, Intel Xeon).", "levels of the glass in the DFT code, once with HSE06 and twice with dielectric-dependent PBE0, 6 runs (112 atoms): 381 to 1,181 s each on 16 vCPUs (AMD EPYC, Intel Xeon).", "melt and quench of the insulator on the channel with PET-MAD, 10 runs (276 atoms): 595 to 3,825 s each on 16 vCPUs (AMD EPYC, Intel Xeon).", "r²SCAN relaxation of the stack in the DFT code, 10 runs (372 atoms): 335 to 848 s each on 16 vCPUs (Intel Xeon)."]}